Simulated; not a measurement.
{"formula": "Ba2AgAu3", "space_group": "Fmmm", "property": "relaxed structure and formation energy", "method": {"name": "r²SCAN", "program": "our DFT code", "known_error": "On alloys and other crystals with few anions or none in our tests, it missed measured formation enthalpies by 0.05 eV per atom and volumes by 1.5% on average. Its competing phases and elements may have used any of our builds. Put on one zero, their energies agreed within 0.13 meV per atom in nine of ten, but about one magnetic run in fifty ended in another state."}, "notes": ["A learned potential took the relaxation's first steps, and DFT finished it. No distortion of lower symmetry was looked for, except any that an order of spins or orbitals brings, so the crystal may be unstable against one.", "The values with spin–orbit coupling rest on a further run, with no atom moved. All the others leave it out. In our tests on six compounds, our DFT code and VASP differed by 0.01 eV per atom on average in the coupling's effect on the formation energy.", "The hull is built from a list of measured and predicted phases of these elements, in the same method. Most of those were relaxed by a learned potential and then loosely by DFT, which in a few left the potential's cell as it was.", "In our tests the cohesive energies of 22 transition metals missed by 0.4 eV per atom on average, and a compound carries its elements' errors in proportion.", "The states at the Fermi level are averaged over about 0.1 eV.", "A label such as Ba1 counts that element's sites, in the structure's order.", "The formation energy is relative to bcc Ba, fcc Ag and fcc Au.", "Our list of phases has no other structure of this formula, so none was compared."], "values": {"formation_energy_eV_per_atom": -0.703, "energy_above_hull_meV_per_atom": 0, "cohesive_energy_eV_per_atom": 3.57, "band_gap_eV": 0.0, "states_at_fermi_level_per_eV_per_atom": 0.31, "unenhanced_sommerfeld_coefficient_mJ_per_K2_per_mol_of_atoms": 0.72, "density_g_per_cm3": 9.42, "volume_Å3_per_atom": 28.61, "magnetic_order": "none", "formation_energy_with_spin_orbit_eV_per_atom": -0.689, "band_gap_with_spin_orbit_eV": 0.0, "states_at_fermi_level_with_spin_orbit_per_eV_per_atom": 0.35, "dimensions_of_bonding": 3, "is_polar": false, "nearest_neighbours_Å": {"Ag–Au": 2.77, "Ba–Au": 3.49}, "neighbours": {"Ba1": "8 Au (4 at 3.49 and 4 at 3.50 Å) and 4 Ag at 3.50 Å", "Ba2": "10 Au (4 at 3.50, 4 at 3.51 and 2 at 3.52 Å) and 2 Ag at 3.52 Å", "Ag": "3 Au at 2.77 Å and 6 Ba (4 at 3.50 and 2 at 3.52 Å)", "Au1": "1 Ag at 2.77 Å, 2 Au at 2.83 Å and 6 Ba (4 at 3.49 and 2 at 3.52 Å)", "Au2": "1 Ag at 2.77 Å, 2 Au at 2.81 and 2.83 Å and 6 Ba (4 at 3.50 and 2 at 3.51 Å)"}, "lowest_mixture_of_other_formulas": [{"formula": "Ba3Ag2Au4", "space_group": "C2/m", "share_of_atoms": 0.75, "formation_energy_eV_per_atom": -0.661, "structure_is_from": "Alexandria"}, {"formula": "BaAu2", "space_group": "P6/mmm", "share_of_atoms": 0.25, "formation_energy_eV_per_atom": -0.816, "structure_is_from": "the Materials Project"}], "energy_above_that_mixture_meV_per_atom": -3}, "structure": {"cell": {"a": 8.461, "b": 9.674, "c": 16.782}, "sites": [["Ba", "8f", 0.25, 0.25, 0.25], ["Ba", "8g", 0.2474, 0, 0], ["Ag", "8i", 0, 0, 0.3334], ["Au", "8i", 0, 0, 0.1683], ["Au", "16m", 0, 0.2473, 0.4162]], "relaxed_in": "r²SCAN", "before_relaxation": {"source": "a calculated one from the Alexandria database", "space_group": "Fmmm", "cell": {"a": 8.568, "b": 9.781, "c": 16.942}, "sites": [["Ba", "8f", 0.25, 0.25, 0.25], ["Ba", "8g", 0.2475, 0, 0], ["Ag", "8i", 0, 0, 0.3334], ["Au", "8i", 0, 0, 0.1677], ["Au", "16m", 0, 0.2475, 0.416]]}}, "notes_on_the_results": {"notes": ["The relaxed crystal is itself among the listed phases, one from Alexandria.", "No lower state came from starting with parallel spins."]}, "run_times": {"relaxation_and_ground_state": ["The learned potential PET-MAD, first guess at the structure, which DFT may not use (12 atoms): 12 s on 4 vCPUs (AMD EPYC).", "Our DFT code, r²SCAN single point, 2 runs (12 atoms): 15 s (135 k-points, light settings) and 21 s (32 k-points, spin-polarised) on 4 vCPUs.", "Our DFT code, r²SCAN single point, 3 runs (12 atoms): from 12 s (135 k-points, spin-polarised, light settings) to 16 s (252 k-points) on 16 vCPUs (AMD EPYC), summing to 40 s.", "Our DFT code, r²SCAN relaxation (12 atoms, 128 k-points, 4 steps): 16 s on 16 vCPUs (AMD EPYC).", "Our DFT code, r²SCAN single point with band energies (12 atoms, 128 k-points, bands at 110 k-points): 23 s on 16 vCPUs (AMD EPYC).", "Our DFT code, r²SCAN single point with density of states (12 atoms, 63 k-points, 504-point k-mesh for the density of states): 17 s on 16 vCPUs (AMD EPYC).", "Our DFT code, r²SCAN+SOC single point with density of states (12 atoms, 63 k-points, 504-point k-mesh for the density of states): 53 s on 16 vCPUs (AMD EPYC).", "Together these used 43 vCPU-minutes."]}}